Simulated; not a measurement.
{"film": "amorphous SiOₓ with x = 1.5", "guest": "Sc", "method": "Plane-wave PAW DFT in our DFT code, at Γ, in fixed periodic cells with one added atom of the guest. Many starts were proposed by a learned potential, and r²SCAN found every structure here, with a cutoff of 330 eV, coarse grids and a held total spin. Energies are single points at those structures, with a free spin and the program's search for lower electronic states, in r²SCAN, r²SCAN+rVV10 and PBEsol at 570 eV, and in HSE06 and DD-PBE0 at 510 eV. (The cutoffs are smooth, and the program's warnings quote their upper ends, 10% higher.) Another method may prefer another site, spin or path than r²SCAN's. DD-PBE0 is PBE0 with 1/ε∞ of exact exchange, here 0.39. A full shell with a wide gap was tested for a magnetic state only in r²SCAN. There is no spin–orbit coupling, and no thermal or zero-point term. A cell's highest filled and lowest empty Kohn–Sham levels are given where they lie at the guest, shifted for its images, which can put them outside the gap.", "cells": "The film is modelled by 5 periodic cells, with no surface, which were chosen from 12 for a low energy and a wide gap. Each was built from chosen groups, with no dangling bond, by Wooten, Winer and Weaire's bond switching on our own rough springs, at a chosen 2.2 g/cm³, so its chemistry is assumed, and a deposited film has more defects. The learned potential PET-MAD-S 1.6 then relaxed each, with or without a brief anneal, and kept whichever of 60 or more local disturbances lowered it, and r²SCAN+rVV10 relaxed it to zero stress. This record uses 2 of them.", "check_against_measurements": "We found no measured energy of solution or charge level to check these against. Ten ions' bonds in silica, two silicate glasses and As₂Se₃ were a mean of 3.7% from those in X-ray absorption, and mostly too long, which missed our mark of 3%. The measured ions have compensating charges nearby, which these lack, and six are in a glass of another composition.", "known_errors": "Cells scatter by a median 0.14 eV, and in 10 trials another seed's first search moved the stablest energy by a mean of 0.15 eV (each about 6% of a typical one), and at worst by 0.65 eV. In cells four times as large, 9 energies at charge +1 moved by a mean of 0.02 eV (about 1%), 16 at +2 by 0.10 eV (2%), and 10 at higher charges by 0.25 eV (5%), and at worst by 0.53 eV. About a tenth of charged sites have a potential that is centred away from the guest, and can be further off. VASP's r²SCAN, at the same structures, differed from 21 energies of solution by a mean of 0.04 eV (1.5%). A search twice as hard found a site over 0.1 eV lower for 16 of 81 charges, and ended that much higher for 3. Real films have rarer and deeper sites, and other defects, than a few small cells do, and their density may differ.", "film_alone": {"atoms_in_a_cell": {"Si": 44, "O": 66}, "density_g_per_cm3": 2.22, "r²SCAN_permittivity_at_Γ_as_a_median_of_three_cells": {"static": 4.45, "optical": 2.58}, "gap_at_Γ_eV": {"r²SCAN": 3.25, "r²SCAN+rVV10": 3.2, "PBEsol": 2.83, "HSE06": 4.02, "DD-PBE0": 5.84}}, "definitions": "An energy of solution is that of moving one atom from its own crystal (hcp Sc, relaxed in each semilocal method on a dense mesh), or from the vacuum, to the lowest site found in a cell. Any electrons go to or from the middle of that method's gap. A real contact sets another Fermi level, and each eV higher adds the charge × 1 eV, so a negative energy needn't mean that the metal dissolves. A charge is the whole cell's, and needn't be the guest's oxidation state. Its images are corrected by Kumagai and Oba's scheme. Charges from 0 to +3 were tried. A learned potential relaxed over 100 starts in a cell, in its voids and its bonds, and at each charge r²SCAN relaxed the lowest few and some others. The guest replaces no atom, so a slow reaction with the film could end lower. A charge has values only if r²SCAN leaves no loose electron, hole or spin in the film in at least half of the cells, though the film's own bonds may take up or give a pair of electrons. A level under 0 or over the gap lies in a band. Two of the film's atoms count as bonded up to 0.33 Å over their covalent radii's sum, unless both are Si, Ge, B or P and they share two or more N, O or C neighbours. A bond is listed as broken or made only if their distance also changes by over 0.5 Å, and a metal's contacts with metals, Si or Ge aren't listed.", "stablest_charge_at_mid-gap": {"r²SCAN": "+1", "r²SCAN+rVV10": "+1", "PBEsol": "+1", "HSE06": "+1", "DD-PBE0": "+1"}, "its_mean_energy_of_solution_eV": {"from_its_crystal": {"r²SCAN": 0.27, "r²SCAN+rVV10": 0.11, "PBEsol": 0.17}, "from_the_free_atom": {"r²SCAN": -3.74, "r²SCAN+rVV10": -4.09, "PBEsol": -4.36, "HSE06": -3.27, "DD-PBE0": -3.09}}, "references'_moments_μB": {"the_free_atom": 1.0, "an_atom_of_its_crystal": {"r²SCAN": 0.7, "r²SCAN+rVV10": 0.7, "PBEsol": 0.0}}, "mean_charge_levels_over_the_valence_edge_eV": {"r²SCAN": {"+3/+2": -0.35, "+2/+1": 0.5, "+1/0": 1.82}, "r²SCAN+rVV10": {"+3/+2": -0.32, "+2/+1": 0.47, "+1/0": 1.83}, "PBEsol": {"+3/+2": -0.34, "+2/+1": 0.16, "+1/0": 1.74}, "HSE06": {"+3/+2": 0.09, "+2/+1": 1.0, "+1/0": 2.37}, "DD-PBE0": {"+3/+2": 0.99, "+2/+1": 2.14, "+1/0": 3.35}}, "methods_agree_on": {"the_stablest_charge": true, "the_sign_from_its_crystal": true, "the_sign_from_the_free_atom": true}, "by_charge": {"0": {"mean_from_its_crystal_eV": {"r²SCAN": 0.46, "r²SCAN+rVV10": 0.34, "PBEsol": 0.5}, "mean_from_the_free_atom_eV": {"r²SCAN": -3.55, "r²SCAN+rVV10": -3.86, "PBEsol": -4.03, "HSE06": -2.91, "DD-PBE0": -2.66}, "r²SCAN_lowest_sites": {"cell 1": {"from_its_crystal_eV": 0.63, "film's_bonds_changed": {"broken": {"Si–O": 1}}, "neighbours_Å": "O 1.91, O 2.22, O 2.30, O 2.52, Si 2.59", "cell's_moment_μB": 1.0, "guest's_Hirshfeld_moment_μB": 0.51, "highest_filled_level": {"over_the_film's_valence_edge_eV": 2.38, "share_on_the_guest": 0.48}, "atoms_within_3.6_Å_of_the_guest_xyz": "O 0.41 1.83 0.38; O -1.93 0.71 -0.85; O -1.79 -0.29 1.41; O -0.56 -2.35 -0.74; Si 1.67 -0.27 -1.95; Si 1.00 -2.42 -1.41; Si -3.00 0.39 0.40; Si 1.14 2.93 -0.54; O 0.24 -0.27 3.18; Si -1.38 -0.38 3.01; O 1.91 -2.87 -0.09; Si -2.11 1.69 -2.21"}, "cell 2": {"from_its_crystal_eV": 0.29, "film's_bonds_changed": {"broken": {"Si–O": 1}}, "neighbours_Å": "O 1.92, O 2.23, O 2.37, O 2.57, Si 2.76", "cell's_moment_μB": 1.0, "guest's_Hirshfeld_moment_μB": 0.58, "highest_filled_level": {"over_the_film's_valence_edge_eV": 1.77, "share_on_the_guest": 0.55}, "atoms_within_3.6_Å_of_the_guest_xyz": "O 1.55 -0.19 1.11; O 0.80 -0.78 -1.93; O -2.14 -0.70 -0.72; O 1.53 1.55 -1.36; Si -0.94 -2.04 1.61; Si -1.67 -2.36 -0.50; Si 0.40 -2.42 -1.64; O -2.42 1.73 -0.15; Si 1.48 0.54 -2.65; Si -3.19 0.31 0.05; Si 1.97 0.17 2.61; Si 1.48 3.05 -0.68; O 1.78 2.88 0.89; O 1.55 -3.12 -0.71"}}}, "+1": {"mean_from_its_crystal_eV": {"r²SCAN": 0.27, "r²SCAN+rVV10": 0.11, "PBEsol": 0.17}, "mean_from_the_free_atom_eV": {"r²SCAN": -3.74, "r²SCAN+rVV10": -4.09, "PBEsol": -4.36, "HSE06": -3.27, "DD-PBE0": -3.09}, "r²SCAN_lowest_sites": {"cell 1": {"from_its_crystal_eV": 0.19, "charge_correction_in_that_eV": 0.41, "film's_bonds_changed": {"broken": {"Si–O": 1}}, "neighbours_Å": "O 1.85, O 2.11, O 2.13, O 2.15, O 2.29, O 2.47", "cell's_moment_μB": 0, "lowest_empty_level": {"over_the_film's_valence_edge_eV": 2.32, "share_on_the_guest": 0.77}, "atoms_within_3.6_Å_of_the_guest_xyz": "O 0.04 -0.67 1.72; O -2.06 0.44 -0.04; O -0.40 0.97 -1.86; O -0.31 2.11 0.32; O 1.57 -1.21 -1.14; O -1.04 -2.07 -0.86; Si -1.64 1.93 -0.96; Si -0.29 0.05 -3.22; Si 2.26 -2.33 -0.11; O 1.01 -3.23 0.37; Si -0.59 -3.35 0.10; Si -0.27 -0.98 3.26; O 2.84 -1.55 1.16; Si -3.45 -0.45 0.07; Si 1.69 -1.19 -2.85"}, "cell 2": {"from_its_crystal_eV": 0.35, "charge_correction_in_that_eV": 0.4, "film's_bonds_changed": {"broken": {"Si–O": 1}}, "neighbours_Å": "O 1.84, O 2.20, O 2.31, O 2.43, O 2.58, Si 2.81", "cell's_moment_μB": 0, "lowest_empty_level": {"over_the_film's_valence_edge_eV": 1.21, "share_on_the_guest": 0.66}, "atoms_within_3.6_Å_of_the_guest_xyz": "O 1.23 0.03 1.37; O 0.94 -0.96 -1.75; O -1.98 -0.95 -0.73; O 1.61 1.35 -1.22; O -2.12 1.45 -0.18; Si -0.68 -2.26 1.52; Si -3.00 0.08 0.05; Si 1.63 0.36 -2.53; Si -1.50 -2.60 -0.53; Si 0.63 -2.65 -1.64; Si 1.68 2.89 -0.57; Si 2.08 0.08 2.75; O 0.16 3.36 -0.83; O -3.12 -0.20 1.62; O 2.06 2.76 0.98"}}}, "+2": {"mean_from_its_crystal_eV": {"r²SCAN": 1.39, "r²SCAN+rVV10": 1.24, "PBEsol": 1.43}, "mean_from_the_free_atom_eV": {"r²SCAN": -2.62, "r²SCAN+rVV10": -2.96, "PBEsol": -3.1, "HSE06": -2.26, "DD-PBE0": -2.31}, "r²SCAN_lowest_sites": {"cell 1": {"from_its_crystal_eV": 1.08, "charge_correction_in_that_eV": 1.45, "film's_bonds_changed": "none", "neighbours_Å": "O 2.12, O 2.19, O 2.25, O 2.32, O 2.39", "cell's_moment_μB": 1.0, "guest's_Hirshfeld_moment_μB": 0.58, "highest_filled_level": {"over_the_film's_valence_edge_eV": -0.27, "share_on_the_guest": 0.55}, "lowest_empty_level": {"over_the_film's_valence_edge_eV": 0.72, "share_on_the_guest": 0.47}, "atoms_within_3.6_Å_of_the_guest_xyz": "O -0.52 1.59 1.29; O 1.60 -1.43 -0.45; O -1.78 -0.81 -1.11; O 1.54 1.46 -0.93; O -0.85 -1.56 1.59; Si 1.31 -1.39 -2.15; Si 0.47 1.15 2.66; Si 0.35 -1.16 2.72; Si -1.08 -1.53 -2.49; O 1.72 -1.85 2.13; Si 2.21 0.79 -2.35; Si 2.71 -1.72 0.84; Si -1.47 2.90 0.71; O -0.84 3.23 -0.78; Si 2.39 2.68 0.00"}, "cell 2": {"from_its_crystal_eV": 1.7, "charge_correction_in_that_eV": 1.46, "film's_bonds_changed": "none", "neighbours_Å": "O 2.20, O 2.20, O 2.22, O 2.33, O 2.34, O 2.50", "cell's_moment_μB": 1.0, "guest's_Hirshfeld_moment_μB": 0.65, "highest_filled_level": {"over_the_film's_valence_edge_eV": -0.15, "share_on_the_guest": 0.62}, "lowest_empty_level": {"over_the_film's_valence_edge_eV": 0.96, "share_on_the_guest": 0.38}, "atoms_within_3.6_Å_of_the_guest_xyz": "O -1.53 0.43 1.52; O 0.87 1.93 0.62; O -0.70 0.76 -1.96; O 1.42 -0.43 -1.80; O -1.01 -1.89 0.93; O 2.47 0.06 0.42; Si 2.63 -0.98 -0.84; Si -2.29 1.72 0.66; Si -2.17 -1.05 1.81; Si 0.65 0.55 -2.94; Si 2.44 1.58 1.04; Si -2.31 1.20 -1.67; Si -0.40 3.08 0.67; O 2.30 -2.43 -0.26"}}}, "+3": {"mean_from_its_crystal_eV": {"r²SCAN": 3.36, "r²SCAN+rVV10": 3.16, "PBEsol": 3.18}, "mean_from_the_free_atom_eV": {"r²SCAN": -0.65, "r²SCAN+rVV10": -1.04, "PBEsol": -1.35, "HSE06": -0.33, "DD-PBE0": -0.39}, "r²SCAN_lowest_sites": {"cell 1": {"from_its_crystal_eV": 3.0, "charge_correction_in_that_eV": 3.21, "film's_bonds_changed": "none", "neighbours_Å": "O 2.03, O 2.13, O 2.22, O 2.24, O 2.27, O 2.29", "cell's_moment_μB": 0, "lowest_empty_level": {"over_the_film's_valence_edge_eV": -0.86, "share_on_the_guest": 0.79}, "atoms_within_3.6_Å_of_the_guest_xyz": "O -0.85 -0.55 1.76; O 1.31 1.58 0.57; O -2.09 0.38 -0.64; O 1.72 -1.44 0.01; O -0.06 -1.55 -1.65; O -0.37 1.99 -1.07; Si -1.68 1.40 -1.89; Si 0.98 -2.65 -0.92; O 1.41 0.29 -2.60; O 1.48 0.10 2.63; Si 0.74 2.92 -0.27; Si 0.12 -0.59 -3.04; Si 2.43 1.04 1.73; O -1.13 0.43 -3.05; Si 0.13 -0.58 3.23; Si -2.56 -0.79 2.08; Si -3.53 -0.24 0.08; Si 3.38 -1.04 -0.16"}, "cell 2": {"from_its_crystal_eV": 3.72, "charge_correction_in_that_eV": 3.2, "film's_bonds_changed": "none", "neighbours_Å": "O 2.09, O 2.23, O 2.23, O 2.26, O 2.29, O 2.31, O 2.39", "cell's_moment_μB": 0, "lowest_empty_level": {"over_the_film's_valence_edge_eV": -1.21, "share_on_the_guest": 0.81}, "atoms_within_3.6_Å_of_the_guest_xyz": "O 1.53 1.27 -0.65; O 1.73 0.01 1.41; O 0.83 -1.88 -0.87; O -1.55 1.58 -0.47; O 0.16 0.02 -2.28; O -0.53 -0.05 2.25; O -2.12 -0.83 -0.75; Si -2.86 0.56 -0.21; Si 0.29 -1.62 -2.47; Si 1.31 1.26 -2.38; Si 2.74 1.09 0.55; Si 1.02 -0.32 2.89; O -2.96 0.35 1.37; Si -2.20 -0.25 2.69"}}}}, "notes_on_the_results": {"doubts": ["At charge 0 in cell 2, a site that was lower only by the film's own settling was passed over.", "At charge +1 in cell 2, a site that was lower only by the film's own settling was passed over.", "At charge +2 in cell 2, a site that was lower only by the film's own settling was passed over.", "At charge +3 in cell 2, a site that was lower only by the film's own settling was passed over."]}, "run_times": ["the guest's starting places, by geometry alone, 2 runs: 11 to 12 s each on 4 vCPUs (AMD EPYC 9755).", "relaxations with a learned potential, and not DFT, 16 runs (111 atoms): 3 to 16 s each on one shared H100.", "relaxations at each charge, in r²SCAN at the searches' cutoff, in our DFT code, 2 runs (111 atoms): 137 to 161 s each on one H100.", "single points in r²SCAN, then r²SCAN+rVV10, then PBEsol, with the search for lower states, in our DFT code, 10 runs (110 to 111 atoms): 56 to 302 s each on 8 vCPUs (AMD EPYC, AMD EPYC 9755).", "single points in HSE06, then DD-PBE0, with the search for lower states, in our DFT code, 2 runs (110 atoms): 13 to 14 s each on one H200.", "relaxations of the film with the guest taken out, in r²SCAN at the searches' cutoff, in our DFT code, 7 runs (110 atoms): 91 to 476 s each on 4 vCPUs (AMD EPYC 9755, AMD EPYC 9845).", "single points in HSE06, then DD-PBE0, with the search for lower states, in our DFT code, 8 runs (111 atoms): 24 to 34 s each on one H100.", "relaxations at each charge, in r²SCAN at the searches' cutoff, in our DFT code (111 atoms): 1,646 s on 4 vCPUs (AMD EPYC 9755).", "single points in r²SCAN, with the search for lower states, in our DFT code (110 atoms): 229 s on 8 vCPUs (AMD EPYC 9755).", "the free atom in r²SCAN, in our DFT code (1 atoms): 70 s on 8 vCPUs (AMD EPYC).", "the free atom in r²SCAN+rVV10, in our DFT code (1 atoms): 98 s on 8 vCPUs (AMD EPYC).", "the free atom in PBEsol, in our DFT code (1 atoms): 54 s on 8 vCPUs (AMD EPYC).", "the free atom in HSE06, in our DFT code (1 atoms): 101 s on 8 vCPUs (AMD EPYC).", "the free atom in DD-PBE0, in our DFT code (1 atoms): 193 s on 8 vCPUs (AMD EPYC 9755).", "the guest's own crystal, relaxed in r²SCAN, in our DFT code (2 atoms): 36 s on 8 vCPUs (AMD EPYC).", "the guest's own crystal, relaxed in r²SCAN+rVV10, in our DFT code (2 atoms): 35 s on 8 vCPUs (AMD EPYC).", "the guest's own crystal, relaxed in PBEsol, in our DFT code (2 atoms): 18 s on 8 vCPUs (AMD EPYC)."]}